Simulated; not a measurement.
{"formula": "Sr2Pt4Al3", "space_group": "Cmce", "property": "optical response and colour of a metal", "method": {"name": "r²SCAN", "program": "dft", "known_error": "In our tests on 21 metals, its reflectance near 633 nm missed the measured one by 4 percentage points in the median, but by 19 to 28 in copper, TiN and AuAl₂, and in an earlier test by 38 in VN."}, "notes": ["The spectrum is that of independent particles, without local fields or spin–orbit coupling. The free electrons' damping isn't calculated, but taken as 0.1 eV. The transitions between bands are smeared by 0.1 eV, and their lifetimes, which would smooth peaks and dips, are left out.", "A reflectance is a flat surface's at normal incidence, and the colour is that of its mirror reflection in daylight. They and ε are means over polarisations. The film is free-standing and has that mean ε, and the sunlight is AM1.5G. The sphere is far smaller than the wavelength, and a value for a range is a mean over photon energy.", "The lowest plasmon is taken as the first energy at which ε₁ rises through zero with an ε₂ under 2, or under 5 if that zero is sharp. The strongest peak of energy loss can lie far higher. Over 8 eV ε₁ often grazes zero, so the plasmon can be many eV wide, and another zero could have counted. Its energy hasn't been tested against measurement."], "structure": {"cell": {"a": 5.777, "b": 15.777, "c": 7.511}, "sites": [["Sr", "8f", 0, 0.105, 0.407], ["Pt", "8e", 0.25, 0.4348, 0.25], ["Pt", "8f", 0, 0.187, 0.0218], ["Al", "4a", 0, 0, 0], ["Al", "8e", 0.25, 0.2729, 0.25]], "relaxed_in": "r²SCAN", "starting_structure": "a calculated one from the Alexandria database"}, "values": {"unscreened_plasma_energy_of_free_electrons_eV": 3.57, "least_unscreened_plasma_energy_over_polarisations_eV": 3.23, "polarisation_of_plasmon_and_onset": "along c", "lowest_plasmon_eV": 14.41, "interband_onset_eV": null, "reflectance_percent": {"450 nm": 47, "550 nm": 51, "633 nm": 58, "650 nm": 60}, "permittivity_at_633_nm": {"ε1": -6.0, "ε2": 13}, "interband_ε2": {"0.5 eV": 72, "0.75 eV": 61, "1 eV": 47, "1.25 eV": 28, "1.5 eV": 21, "2 eV": 13, "3 eV": 9.7, "5 eV": 5.4}, "plasmonic_quality_−ε1/ε2_at_633_nm": 0.45, "colour_CIELAB": {"L*": 77, "a*": 3, "b*": 5, "C*": 6}, "sunlight_absorbed_by_an_opaque_piece_percent": 39, "daylight_through_a_10_nm_film_percent": 34, "width_of_hyperbolic_range_eV": 0.0, "absorption_of_a_small_sphere_in_water_um2_per_um3": {"400 to 700 nm": 22, "700 to 1350 nm": 5.2}, "mean_interband_ε2_from_800_to_2500_nm": 44}, "ground_state": {"method": "r²SCAN", "program": "dft", "energy_above_hull_meV_per_atom": 71, "magnetic_order": "none"}, "notes_on_the_results": {"notes": ["The free electrons' plasma energy is 3.57 eV (3.6 along a, 3.2 along b and 3.8 along c). The plasmon is given for light polarised along c, where the crystal conducts best. That polarisation's ε₁ first rises through zero at 2.84 eV, but with an ε₂ of 7.2 that is too damped to count as a plasmon. The lowest zero that is sharp, or has little loss, is the plasmon at 14.41 eV.", "For light polarised along c, the ε₂ of the transitions between bands is already over 1 at 0.3 eV, the lowest energy that is looked at, so no onset is given. A clear window, in which it stays under 1 just above the plasmon, is looked for only where the plasmon lies under 5 eV.", "At 633 nm, by axis, ε is −3.9 + 14i along a, −4.7 + 13i along b and −9.3 + 13i along c. Depending on the polarisation, it reflects 54% along a, 55% along b and 65% along c, a contrast of 11 points.", "The absorption of a small sphere of it in water has no strong, clear peak between 0.5 and 5 eV, but rises to 77 μm² per μm³ by 5 eV. The sphere's plasmon needs ε₁ near −3.5 and a small ε₂.", "From 4.36 eV to 5.58 eV, ε₁ is negative for one polarisation and positive for another, and that is the widest of several such stretches. But to count as hyperbolic it has to be larger in size than ε₂ in both, and no such range is 0.05 eV wide. Within that stretch it comes nearest at 5.44 eV, where ε is −0.27 + 4.1i along a, 0.65 + 6.1i along b and −1.1 + 5.0i along c."]}, "run_times": {"this_property": ["r²SCAN single point with independent-particle optics (18 atoms, 200 k-points, 100-point k-mesh for the optics, 261 bands, k·p interpolation between the k-points): 83 s on 16 vCPUs (Intel Xeon)."]}}